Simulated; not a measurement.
{"formula": "SrCoAsO6", "space_group": "P312", "property": "piezoelectric response", "method": {"name": "r²SCAN+U (U = 2.3 eV on Co), from the Berry phases and stresses of strained cells, the Born charges and the vibrations at Γ, at 0 K, with those charges from Berry phases, and with the electronic permittivity in HSE06, in its magnetic order and averaged over that order's domains", "program": "dft", "known_error": "In our tests of r²SCAN on three crystals like wurtzite, d₃₃ was 2 to 20% from the measured one, and a soft crystal's coefficients, or those whose electrons' and atoms' parts largely cancel, can be much further off; none of those tests was on a magnet."}, "notes": ["Perturbation theory here doesn't take r²SCAN with spin, so the electronic permittivity, on which k² and g rest in part, is HSE06's. In our tests HSE06's electronic permittivity was 5% below the measured one in MnO, and 7 to 25% below PBEsol+U's in four oxides.", "The coefficients are the independent ones of one structural domain, in Voigt's notation, with x along a and y in the plane of a and b. e is for a held strain, and d for a free crystal. Both change sign in the inverted crystal.", "The remaining notes are on the crystal's structure and ground state.", "In our tests on oxides, the gap in r²SCAN with a U missed measured ones by 0.5 eV on average, and was about as often too wide as too narrow.", "r²SCAN+U can choose the wrong magnetic order, or give one to a crystal that really has none."], "caution": "Some of these results are doubtful; see the notes after them.", "structure": {"cell": {"a": 4.875, "c": 5.413}, "sites": [["Sr", "1a", 0, 0, 0], ["Co", "1d", "1/3", "2/3", 0.5], ["As", "1f", "2/3", "1/3", 0.5], ["O", "6l", 0.3896, 0.0032, 0.3073]], "relaxed_in": "r²SCAN+U (U = 2.3 eV on Co)", "starting_structure": "a calculated one from the Alexandria database"}, "values": {"largest_longitudinal_e_C_per_m2": 0.09, "largest_longitudinal_d_pC_per_N": 0.6, "largest_shear_d_pC_per_N": 1.2, "size_of_hydrostatic_d_pC_per_N": 0.0, "largest_longitudinal_g_mV_m_per_N": 4.0, "largest_thickness_coupling_k2_percent": 0.0, "largest_shear_thickness_coupling_k2_percent": 0.1, "largest_clamped_film_e31f_C_per_m2": 0.14, "largest_harvesting_figure_GPa": 0.13, "e_C_per_m2": {"e14": -0.04, "e22": -0.09}, "d_pC_per_N": {"d14": -0.3, "d22": -0.6}, "elastic_constants_GPa": {"C11": 250, "C12": 105, "C13": 62.0, "C33": 143, "C44": 44.7, "C15": 22.6}}, "ground_state": {"method": "r²SCAN+U", "program": "dft", "energy_above_hull_meV_per_atom": 136, "magnetic_order": "antiferromagnetic"}, "notes_on_the_results": {"notes": ["The longitudinal e is largest in size along the lattice's [1 −1 0], at −0.09 C/m². Of that, +0.03 comes from the electrons with the atoms held, and −0.12 from the atoms' shifts, to which the vibration at 423 cm⁻¹ (75% O and 21% As, by kinetic energy) gives −0.62.", "A plate's most nearly longitudinal thickness vibration has a coupling k² of under 0.1%, however the plate is cut. A shear thickness vibration's k² is up to 0.1%, with the normal along (x, y, z) = (−0.99, 0.00, 0.13). Its motion is along (x, y, z) = (0.00, 1.00, 0.00), with an e of 0.10 C/m² in size and a stiffness at zero field of 77.6 GPa. The static permittivity along that normal is 16.7.", "In a film that its substrate holds in the plane, the transverse coefficient e₃₁,f, which is the charge on its faces for a stretch in the plane, is up to 0.14 C/m² in size, with the film's normal along the lattice's [1 −1 0]. With that normal, e₃₁,f is +0.14 C/m² for a stretch along (x, y, z) = (0.48, 0.83, −0.27), against +0.01 for one across that. Of the +0.14, +0.10 comes from the electrons with the atoms held, and +0.04 from the atoms' shifts. The harvesting figure e₃₁,f²/ε is up to 0.13 GPa, with the normal along the lattice's [1 −1 0], where the film's relative permittivity is 16.9.", "In size, the largest longitudinal d is 0.6 pC/N, along the lattice's [1 −1 0]. The largest voltage coefficient g of a plate with electrodes on its faces, which is d over the free crystal's permittivity, both along its normal, is 4.0 mV m/N, along the lattice's [1 −1 0]. The largest shear coefficient of any cut is 1.2 pC/N in size, with the field along (x, y, z) = (−0.99, 0.00, 0.13), and the shear in a plane that contains the field. The crystal isn't polar, so an equal pressure on all sides gives no polarisation.", "No total e here reaches 0.1 C/m², and two programs' values can differ by 0.02 C/m², so e and the figures that follow from it are rough.", "For comparison, the crystal was relaxed again and calculated wholly in PBEsol, with a U of 3.32 eV on Co. Its volume there is 0.7% smaller. Its gap on the k-mesh is then 0.64 eV. That gives a largest longitudinal e of 0.15 C/m² and d of 1.7 pC/N. That relaxation, and any run in PBEsol with phonons or Berry phases, count in this record's times, but not in its values."]}, "run_times": {"this_property": ["r²SCAN+U finite-difference Γ-point phonons with their ground state (18 atoms, 108 k-points, spin-polarised): 12 min on 16 vCPUs (Intel Xeon).", "r²SCAN+U single point with Berry-phase polarisation, 37 runs (18 atoms, spin-polarised): from 23 s (168 k-points) to 2.5 min (280 k-points) on 16 vCPUs (Intel Xeon), summing to 50 min.", "HSE06 single point (18 atoms, 36 k-points, spin-polarised): 13 min on 16 vCPUs (Intel Xeon).", "HSE06 DFPT permittivity and Born charges with their ground state (18 atoms, 36 k-points, further k-points of its own for the field's response, spin-polarised): 7.9 min on 32 vCPUs (Intel Xeon).", "PBEsol+U single point, 4 runs (18 atoms, spin-polarised): from 11 s (24 k-points, light settings) to 26 s (40 k-points) on 4 vCPUs (Intel Xeon), summing to 71 s.", "PBEsol+U single point, 2 runs (18 atoms, spin-polarised): 25 s (192 k-points) and 27 s (180 k-points) on 16 vCPUs.", "PBEsol+U search for the lowest filling of the orbitals, 2 runs (18 atoms, 12 k-points, spin-polarised, light settings): 22 to 63 s each on 4 vCPUs (Intel Xeon).", "PBEsol+U relaxation (18 atoms, 90 k-points, spin-polarised, 5 steps): 23 s on 16 vCPUs (Intel Xeon).", "PBEsol+U single point with band energies, 3 runs (18 atoms, 180 k-points, spin-polarised): from 30 s (bands at 35 k-points) to 80 s (bands at 179 k-points) on 16 vCPUs (Intel Xeon), summing to 2.5 min.", "PBEsol+U DFPT Γ-point phonons, permittivity and Born charges with their ground state (18 atoms, 180 k-points, further k-points of its own for the field's response, spin-polarised): 13 min on 16 vCPUs (Intel Xeon).", "PBEsol+U single point with Berry-phase polarisation, 9 runs (18 atoms, 540 k-points, spin-polarised): 59 s to 3.6 min each on 16 vCPUs (Intel Xeon), summing to 17 min.", "Together these used 33 vCPU-hours."]}}